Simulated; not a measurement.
{"formula": "Ca(OH)At", "space_group": "C2/m", "property": "refractive index and optical absorption", "method": {"name": "r²SCAN by independent particles, moved to HSE06's gap, without excitons, local fields, phonons or spin–orbit coupling", "program": "dft", "known_error": "In our tests on 54 crystals with direct gaps over 1.2 eV, it missed the refractive index measured below the gap by 3% on average, while Abbe numbers were about a quarter too high, and absorption near the edge was often only half the measured."}, "notes": ["Local fields would lower the index and the absorption most for light polarised perpendicular to its layers. In our tests on four layered semiconductors, that index less the one within the layers was 0.2 to 0.6 too high, so a large birefringence may be half the real one, and a small one many times too small or of the wrong sign. If p, d or f levels of At form a band edge, spin–orbit coupling mixes them, which can shrink the spread between polarisations.", "The onsets share the error of HSE06's gap. We have no test against measurement on compounds of Po or At, and in our tests on 56 of Tl, Pb or Bi, HSE06 without spin–orbit coupling missed the measured gap by 0.5 eV on average, and was usually too wide.", "The remaining notes are on the crystal's structure and ground state.", "Nearly all the compounds of At from which the hull is built are copies of like elements' compounds, so a missing competing phase is likelier than usual.", "Spin–orbit coupling, left out unless a result names it, is strong in At. In our r²SCAN tests it raised four astatides' formation energies by 0.2 eV per At atom, lowered KAtF₄'s by as much, and narrowed the astatides' gaps by up to 0.9 eV.", "The gap in r²SCAN is typically 20 to 30% too narrow, by our tests.", "With spin–orbit coupling a gap in r²SCAN is usually too narrow, so it needn't be nearer the real one than the gap without."], "caution": "Some of these results are doubtful; see the notes after them.", "values": {"refractive_index_at_long_wavelengths": 1.97, "electronic_permittivity": 3.89, "refractive_index_at_589_nm": 2.04, "refractive_index_at_589_nm_by_polarisation": {"at 9° from c": 2.02, "along b": 2.04, "nearly perpendicular to the bc plane": 2.06}, "birefringence_at_long_wavelengths": 0.04, "birefringence_at_589_nm": 0.045, "abbe_number": 20, "onset_of_direct_absorption_at_1_per_μm_eV": 3.74, "onset_above_band_gap_eV": 0.3, "onset_of_direct_absorption_at_10_per_μm_eV": 4.69, "direct_absorption_at_589_nm_per_μm": 0, "efficiency_of_an_ideal_solar_cell_0.5_μm_thick_by_direct_absorption_percent": 0.4}, "structure": {"cell": {"a": 12.443, "b": 4.195, "c": 7.249, "beta": 108.97}, "sites": [["Ca", "4i", 0.212, 0, 0.2911], ["O", "4i", 0.3323, 0, 0.6119], ["H", "4i", 0.4127, 0, 0.629], ["At", "4i", 0.0976, 0, 0.8067]], "relaxed_in": "r²SCAN", "starting_structure": "a guess, made by putting other elements into another crystal's structure, with its cell estimated from like compounds, by learned potentials and a fit to DFT's volumes"}, "ground_state": {"method": "r²SCAN", "program": "dft", "energy_above_hull_meV_per_atom": 0, "magnetic_order": "none"}, "notes_on_the_results": {"notes": ["Every transition is moved up by 0.28 eV, which makes the least direct gap 3.65 eV, as in HSE06. The band gap in HSE06 is 3.44 eV, and without phonons nothing is absorbed between the two.", "The transition across r²SCAN's least direct gap, at Γ, is allowed: its Kane energy 2|p|²/m is 3.40 eV, as a mean over polarisations.", "Some polarisation reaches 1 per μm at 3.67 eV, and at 4.58 eV all of them do, a spread of 0.91 eV. The first polarisation lies along b and the last at 23° from a, 90° apart.", "Up to 11 eV, the mean ε₂, smoothed by 0.1 eV, has a peak of 7.4 at 6.4 eV.", "Spin–orbit coupling, which is left out, narrows the least direct gap by 0.68 eV, and may move the onsets by as much. A solar cell's efficiency could be far from this one."]}, "run_times": {"this_property": ["HSE06 single point with band energies (8 atoms, 36 k-points, bands at 2 k-points): 15 s on 16 vCPUs (Intel Xeon).", "r²SCAN single point with independent-particle optics, 2 runs (8 atoms, 108 k-points): 18 s (1 k-point for the optics, 26 empty bands) and 11 min (44 empty bands, k·p interpolation between the k-points) on 4 vCPUs (Intel Xeon).", "Together these used 48 vCPU-minutes."]}}